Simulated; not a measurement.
{"formula": "Y4TiSi2O9F6", "space_group": "Cmcm", "property": "band gap under pressure", "method": {"name": "r²SCAN, from cells of slightly less and more volume with the shape and atoms relaxed, at 0 K", "program": "dft", "known_error": "In our tests of r²SCAN on nine mostly stiff crystals without moments, the gap's dE/d ln V was on average 1.0 eV from the measured one and its dE/dP 7 meV per GPa, though a soft crystal's error per GPa can be many times that."}, "notes": ["The remaining notes are on the crystal's structure and ground state.", "In a wide-gap oxide of Ti, V, Nb, Ta, Mo or W, the gap in r²SCAN is typically 0 to 15% below the measured edge of absorption, by our tests."], "values": {"gap_slope_with_pressure_meV_per_GPa": 11.2, "gap_slope_with_log_volume_eV": -1.55, "least_direct_gap_slope_with_log_volume_eV": -1.55, "hydrostatic_bulk_modulus_GPa": 137}, "structure": {"cell": {"a": 14.89, "b": 10.583, "c": 7.05}, "sites": [["Y", "8g", 0.1301, 0.2071, 0.25], ["Y", "8g", 0.1462, 0.5645, 0.25], ["Ti", "4a", 0, 0, 0], ["Si", "8g", 0.157, 0.8797, 0.25], ["O", "4c", 0, 0.0631, 0.25], ["O", "8g", 0.2086, 0.0147, 0.25], ["O", "8g", 0.2189, 0.7533, 0.25], ["O", "16h", 0.0942, 0.1268, 0.5573], ["F", "4c", 0, 0.3042, 0.25], ["F", "4c", 0, 0.5898, 0.25], ["F", "16h", 0.1417, 0.3873, 0.0618]], "relaxed_in": "r²SCAN", "starting_structure": "a calculated one from the Materials Project"}, "ground_state": {"method": "r²SCAN", "program": "dft", "energy_above_hull_meV_per_atom": 0, "band_gap_eV": 3.29, "magnetic_order": "none"}, "notes_on_the_results": {"notes": ["With 2% less and more volume (steps of 0.02 in ln V), and the shape and atoms relaxed, the pressure changes by +2.85 and −2.65 GPa, which is a bulk modulus of 137 GPa. Each 1% of volume changes a by 0.31%, b by 0.38% and c by 0.31%.", "The r²SCAN gap changes by +30 meV when squeezed and by −32 meV when stretched, so dE/d ln V is −1.55 eV and dE/dP is 11.2 meV per GPa.", "The gap stays direct, so the least direct gap has nearly the same slope."]}, "run_times": {"this_property": ["r²SCAN relaxation in a fixed cell, 6 runs (44 atoms, 72 k-points): from 21 s (2 steps) to 50 s (6 steps) on 16 vCPUs (AMD EPYC), summing to 4.0 min.", "r²SCAN single point with band energies, 3 runs (44 atoms, 24 k-points, bands at 30 k-points): 22 to 49 s each on 16 vCPUs, summing to 1.7 min.", "Together these used 91 vCPU-minutes."]}}